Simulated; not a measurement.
{"formula": "V4CrGa4", "space_group": "I4/mmm", "property": "relaxed structure and formation energy", "method": {"name": "r²SCAN", "program": "dft", "known_error": "On magnetic metals in our tests, it missed measured formation enthalpies by 0.08 eV per atom and volumes by 2% on average. Its competing phases and elements may have used any of our builds. Put on one zero, their energies agreed within 0.13 meV per atom in nine of ten, but about one magnetic run in fifty ended in another state."}, "notes": ["A learned potential took the relaxation's first steps, and DFT finished it. No distortion of lower symmetry was looked for, except any that an order of spins or orbitals brings, so the crystal may be unstable against one.", "The hull is built from a list of measured and predicted phases of these elements, in the same method. Most of those were relaxed by a learned potential and then loosely by DFT, which in a few left the potential's cell as it was.", "In our tests the cohesive energies of 22 transition metals missed by 0.4 eV per atom on average, and a compound carries its elements' errors in proportion.", "The states at the Fermi level are averaged over about 0.1 eV.", "The formation energy is relative to bcc V, antiferromagnetic bcc Cr and α-Ga.", "Our list of phases has no other structure of this formula, so none was compared.", "r²SCAN puts the magnetic metals Cr, Fe and Co too low in energy beside many of their compounds, so one that has been made can seem unstable, most of all where that element is among its competing phases. In our tests, the formation energies of CoSb, Co₂P, Zr₂Co, HfCo₂, FeGe, FeSi and Cr₃Si lay about 0.1 to 0.2 eV per atom above measured ones, but those of Pt's alloys with Cr or Fe (CrPt₃, FePt, FePt₃ and Fe₃Pt) lay about as far below.", "r²SCAN can give a metal moments that are too large, or that the real one lacks, and can choose the wrong order."], "caution": "Some of these results are doubtful; see the notes after them.", "values": {"formation_energy_eV_per_atom": -0.183, "energy_above_hull_meV_per_atom": 85, "cohesive_energy_eV_per_atom": 3.91, "band_gap_eV": 0.0, "states_at_fermi_level_per_eV_per_atom": 0.57, "unenhanced_sommerfeld_coefficient_mJ_per_K2_per_mol_of_atoms": 1.35, "density_g_per_cm3": 7.07, "volume_Å3_per_atom": 13.96, "magnetic_order": "antiferromagnetic", "kind_of_order_is_decided_in_this_method": true, "net_moment_μB_per_formula_unit": 0.0, "dimensions_of_bonding": 3, "is_polar": false, "nearest_neighbours_Å": {"V–V": 2.59, "Ga–Ga": 2.61, "Cr–Ga": 2.65}, "neighbours": {"V": "7 V (4 at 2.59, 1 at 2.84 and 2 at 3.26 Å), 6 Ga (4 at 2.66 and 2 at 2.92 Å) and 1 Cr at 2.97 Å", "Cr": "8 Ga at 2.65 Å and 4 V at 2.97 Å", "Ga": "4 Ga (2 at 2.61 and 2 at 2.95 Å), 2 Cr at 2.65 Å and 6 V (4 at 2.66 and 2 at 2.92 Å)"}, "shortest_distances_of_other_pairs_Å": {"Cr–Cr": 3.26}, "lowest_mixture_of_other_formulas": [{"formula": "VGa", "space_group": "P4/mmm", "share_of_atoms": 0.889, "formation_energy_eV_per_atom": -0.301, "structure_is_by_analogy": true}, {"formula": "Cr", "share_of_atoms": 0.111}], "energy_above_that_mixture_meV_per_atom": 85}, "structure": {"cell": {"a": 8.779, "c": 3.26}, "sites": [["V", "8i", 0.3381, 0, 0], ["Cr", "2a", 0, 0, 0], ["Ga", "8h", 0.3322, 0.3322, 0]], "relaxed_in": "r²SCAN", "before_relaxation": {"source": "a calculated one from the Alexandria database", "space_group": "I4/mmm", "cell": {"a": 8.774, "c": 3.261}, "sites": [["V", "8i", 0.339, 0, 0], ["Cr", "2a", 0, 0, 0], ["Ga", "8h", 0.3349, 0.3349, 0]]}}, "notes_on_the_results": {"notes": ["In its magnetic order, a distortion strains the crystal by up to 0.7% and shifts atoms by up to 0.04 Å, which is averaged out in the structure that is given."]}, "run_times": {"relaxation_and_ground_state": ["The learned potential PET-OMat, first guess at the structure, which DFT may not use (9 atoms): 12 s on 4 vCPUs (AMD EPYC).", "r²SCAN single point, 5 runs (spin-polarised): from 14 s (9 atoms, 81 k-points) to 47 s (18 atoms, 160 k-points, light settings) on 4 vCPUs (Intel Xeon), summing to 2.5 min.", "r²SCAN single point, 6 runs (spin-polarised): from 19 s (18 atoms, 384 k-points) to 1.7 min (36 atoms, 80 k-points, light settings) on 16 vCPUs, summing to 4.7 min.", "r²SCAN relaxation, 3 runs (spin-polarised): from 28 s (18 atoms, 144 k-points, 6 steps) to 43 s (18 atoms, 180 k-points, 6 steps) on 16 vCPUs (Intel Xeon), summing to 1.7 min.", "r²SCAN single point with band energies (18 atoms, 384 k-points, bands at 268 k-points, spin-polarised): 2.6 min on 16 vCPUs (Intel Xeon).", "Together these used 2.6 vCPU-hours."]}}